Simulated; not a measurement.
{"formula": "GaZr4S8", "space_group": "R-3m", "property": "optical response and colour of a metal", "method": {"name": "r²SCAN+rVV10", "program": "dft", "known_error": "In our tests on 21 metals, its reflectance near 633 nm missed the measured one by 4 percentage points in the median, but by 19 to 28 in copper, TiN and AuAl₂, and in an earlier test by 38 in VN."}, "notes": ["The spectrum is that of independent particles, without local fields or spin–orbit coupling. The free electrons' damping isn't calculated, but taken as 0.1 eV. The transitions between bands are smeared by 0.1 eV, and their lifetimes, which would smooth peaks and dips, are left out.", "A reflectance is a flat surface's at normal incidence, and the colour is that of its mirror reflection in daylight. They and ε are means over polarisations. The film is free-standing and has that mean ε, and the sunlight is AM1.5G. The sphere is far smaller than the wavelength, and a value for a range is a mean over photon energy.", "The lowest plasmon is taken as the first energy at which ε₁ rises through zero with an ε₂ under 2, or under 5 if that zero is sharp. The strongest peak of energy loss can lie far higher. Over 8 eV ε₁ often grazes zero, so the plasmon can be many eV wide, and another zero could have counted. Its energy hasn't been tested against measurement."], "structure": {"cell": {"a": 7.251, "c": 19.634}, "sites": [["Ga", "3a", 0, 0, 0], ["Zr", "3b", 0, 0, 0.5], ["Zr", "9d", 0.5, 0, 0.5], ["S", "6c", 0, 0, 0.2417], ["S", "18h", 0.1656, 0.8344, 0.0895]], "relaxed_in": "r²SCAN+rVV10", "starting_structure": "a calculated one from the Alexandria database"}, "values": {"unscreened_plasma_energy_of_free_electrons_eV": 2.11, "least_unscreened_plasma_energy_over_polarisations_eV": 1.0, "polarisation_of_plasmon_and_onset": "across c", "lowest_plasmon_eV": 19.02, "interband_onset_eV": null, "reflectance_percent": {"450 nm": 42, "550 nm": 31, "633 nm": 27, "650 nm": 27}, "permittivity_at_633_nm": {"ε1": 9.1, "ε2": 3.6}, "interband_ε2": {"0.5 eV": 12, "0.75 eV": 4.7, "1 eV": 2.6, "1.25 eV": 2.8, "1.5 eV": 3.0, "2 eV": 3.6, "3 eV": 9.0, "5 eV": 5.6}, "colour_CIELAB": {"L*": 62, "a*": 0, "b*": -13, "C*": 13}, "sunlight_absorbed_by_an_opaque_piece_percent": 70, "daylight_through_a_10_nm_film_percent": 54, "width_of_hyperbolic_range_eV": 0.13, "absorption_of_a_small_sphere_in_water_um2_per_um3": {"400 to 700 nm": 9.0, "700 to 1350 nm": 4.9}, "mean_interband_ε2_from_800_to_2500_nm": 4.3}, "ground_state": {"method": "r²SCAN+rVV10", "program": "dft", "energy_above_hull_meV_per_atom": 57, "magnetic_order": "none"}, "notes_on_the_results": {"notes": ["The free electrons' plasma energy is 2.11 eV (2.5 across c and 1.0 along c). The plasmon is given for light polarised across c, where the crystal conducts best. That polarisation's ε₁ first rises through zero at 0.96 eV, but with an ε₂ of 3.1 that is too damped to count as a plasmon. With such a loss a zero counts only if its width is under a fifth of its energy, and this one's width is 0.25 eV, which depends on the assumed damping. The lowest zero that is sharp, or has little loss, is the plasmon at 19.02 eV.", "Up to 8 eV, the mean ε₂ of the transitions between bands has local peaks of 15 at 2.8 eV and 10 at 6.1 eV. For light polarised across c, the ε₂ of the transitions between bands is already over 1 at 0.3 eV, the lowest energy that is looked at, so no onset is given. A clear window, in which it stays under 1 just above the plasmon, is looked for only where the plasmon lies under 5 eV.", "At 633 nm, depending on the polarisation, it reflects 29% across c and 24% along c, a contrast of 5 points.", "Between 0.5 and 5 eV, a small sphere of it in water absorbs with its most prominent peak at 0.88 eV, where its cross-section for each volume is 15 μm² per μm³ and ε is −2.2 + 3.9i for the polarisation that absorbs most. By 5 eV that cross-section has risen further, to 25. The sphere's plasmon needs ε₁ near −3.5 and a small ε₂.", "From 0.64 eV to 0.77 eV the crystal is hyperbolic: ε₁ is negative for one polarisation and positive for another, and in both larger in size than ε₂. The loss matters least at 0.72 eV, where ε is −8.2 + 7.5i across c and 6.2 + 4.3i along c. Its lower end is set by the negative ε₁, and just beyond it ε is −12 + 12i across c. Its upper end is set by the negative ε₁, and just beyond it ε is −5.6 + 5.7i across c.", "The remaining notes are on the crystal's structure and ground state.", "Another structure of this formula, one built by analogy with a form of GaTi₄S₈, in space group F-43m, lies 15 meV per atom below the crystal."]}, "run_times": {"this_property": ["r²SCAN+rVV10 single point with independent-particle optics (13 atoms, 6×6×6 k-mesh, 160 bands, k·p interpolation between the k-points): 89 s on 4 vCPUs (AMD EPYC)."]}}